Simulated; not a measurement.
{"series": "Decomposition of MoCp2(L)2 in the gas", "what_changes": "the ligand L", "about": "These values are gathered from the members' own records, and the series may have further members that aren't given here. A pair of members is compared in the methods that have both. The methods disagree on it if two put it in opposite orders, each by more than any stated margin, and it's otherwise too close to tell if one is within that margin. Signs are counted likewise. A percentage is null where the mean size is within the margin. Agreement between methods doesn't show that they're right.", "quantities": [{"quantity": "log10 of the forward rate per second of the first step of decomposition, or of a ceiling on it, at 300 °C", "methods_and_checks": ["Single points in Gaussian bases in the DFT code, on PBE0-D3(BJ) structures, for the single steps that a search with the learned potential OrbMol-v2 found likeliest. Saddles have transition-state theory's rates, and bonds that break without one a ceiling, from rejoining at every collision. The rates are for 10 Pa of the vapour in 100 Pa of N2, and are forward ones alone, so less is lost where the products rejoin. Surfaces, chains and routes of several steps aren't counted, and can be far faster. Against 5 measured rates of silanes' and aluminium alkyls' eliminations at high pressure, the rates were off by a mean factor of 18.1 in ωB97M-V, 19.8 in PBE0-D3(BJ) and 86.0 in r²SCAN-D4. As free-energy barriers, in ωB97M-V, 8 differences between them of over 0.2 eV (0.68 on average) were 29% off, and 100% had the right sign. So ωB97M-V missed our pass mark (tenfold, with differences under 50% off and 85% right in sign). No transition metal's rate was checked, nor the slowing at low pressure."], "members": [{"member": "MoCp2Cl2", "note": "In ωB97M-V at 300 °C the fastest is MoCp2Cl2 → MoCpCl2 + Cp, which has only a ceiling. It's for single molecules, with no oligomer counted. Its own record has doubts.", "ωB97M-V": -0.6, "PBE0-D3(BJ)": 0.2, "r²SCAN-D4": 1.2, "ωB97M(2)": -5.7, "CCSD(T)": -3.8}, {"member": "MoH2Cp2", "note": "In ωB97M-V at 300 °C the fastest is MoH2Cp2 → MoCp2 + H2, which has only a ceiling. It's for single molecules, with no oligomer counted. Its own record has doubts.", "ωB97M-V": 1.6, "PBE0-D3(BJ)": 1.2, "r²SCAN-D4": 0.7, "ωB97M(2)": -0.6}], "agreement": {"margin": 0.5, "all methods": {"on_each_member's_sign": {"agree": 0, "disagree": 2}, "on_each_pair's_order": {"agree": 0, "disagree": 0, "too_close_to_tell": 1}}, "PBE0-D3(BJ) against ωB97M-V": {"on_each_member's_sign": {"agree": 1, "disagree": 0, "too_close_to_tell": 1}, "on_each_pair's_order": {"agree": 1, "disagree": 0}, "mean_difference": 0.2, "mean_absolute_difference_as_percent_of_the_mean_size": 54.5, "mean_absolute_difference_in_changes_between_members_as_percent_of_their_mean_size": 54.5}, "r²SCAN-D4 against ωB97M-V": {"on_each_member's_sign": {"agree": 1, "disagree": 1}, "on_each_pair's_order": {"agree": 0, "disagree": 0, "too_close_to_tell": 1}, "mean_difference": 0.45, "mean_absolute_difference_as_percent_of_the_mean_size": 122.7, "mean_absolute_difference_in_changes_between_members_as_percent_of_their_mean_size": 122.7}, "ωB97M(2) against ωB97M-V": {"on_each_member's_sign": {"agree": 1, "disagree": 1}, "on_each_pair's_order": {"agree": 1, "disagree": 0}, "mean_difference": -3.65, "mean_absolute_difference_as_percent_of_the_mean_size": 331.8, "mean_absolute_difference_in_changes_between_members_as_percent_of_their_mean_size": 131.8}}}]}